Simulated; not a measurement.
{"formula": "Fr2Np3O8(TeO3)2", "space_group": "P-1", "property": "band gap", "method": {"name": "HSE06, without phonons or spin–orbit coupling", "program": "dft", "known_error": "We have no test on such magnets, and in our tests on four magnetic dioxides of actinides HSE06 missed the measured gap by 0.3 eV on average."}, "notes": ["Whether the gap is direct is judged in the zone of the magnetic cell, which is twice as large as the crystal's primitive cell and folds its bands.", "Spin–orbit coupling, which is left out, splits a partly filled f shell, and may change this gap markedly.", "The remaining notes are on the crystal's structure and ground state.", "Nearly all the compounds of Fr from which the hull is built are copies of like elements' compounds, so a missing competing phase is likelier than usual.", "A partly filled 5f shell has several states in r²SCAN, and a calculation can end in one that is up to 0.1 eV per atom above the lowest, with another gap and another ranking of the magnetic orders.", "The ground state's moments on neptunium are the spins alone, without the orbital moments that spin–orbit coupling brings. The real moments on neptunium, and their order, may be quite different, or they may vanish.", "r²SCAN puts the filled 5f levels of neptunium too high and the empty ones too low, so the real gap may be much wider than r²SCAN's, as it was by 1.5 to 2 eV in our tests of three dioxides.", "r²SCAN can choose the wrong magnetic order, or give one to a crystal that really has none."], "caution": "The crystal's structure or ground state is in some doubt; see the notes after the results.", "structure": {"cell": {"a": 6.944, "b": 7.833, "c": 8.739, "alpha": 111.94, "beta": 98.76, "gamma": 99.8}, "sites": [["Fr", "2i", 0.2925, 0.6402, 0.1888], ["Np", "1a", 0, 0, 0], ["Np", "2i", 0.4041, 0.817, 0.7749], ["Te", "2i", 0.1404, 0.3211, 0.4622], ["O", "2i", 0.0259, 0.7581, 0.7554], ["O", "2i", 0.0417, 0.1704, 0.9092], ["O", "2i", 0.2018, 0.5808, 0.5083], ["O", "2i", 0.319, 0.993, 0.0308], ["O", "2i", 0.3625, 0.2607, 0.3788], ["O", "2i", 0.3749, -0.0076, 0.6953], ["O", "2i", 0.4145, 0.6276, 0.8427]], "relaxed_in": "r²SCAN", "starting_structure": "a guess, made by putting other elements into another crystal's structure, with its cell estimated from like compounds, by learned potentials and a fit to DFT's volumes"}, "values": {"band_gap_eV": 3.41, "gap_type": "indirect, but nearly direct", "least_direct_gap_eV": 3.43, "band_gap_with_spin_orbit_eV": null, "sizes_of_the_largest_moments_within_atomic_spheres_μB": {"Np": 0.83}}, "ground_state": {"method": "r²SCAN", "program": "dft", "energy_above_hull_meV_per_atom": 0, "band_gap_eV": 1.11, "band_gap_with_spin_orbit_eV": 0.8, "magnetic_order": "antiferromagnetic"}, "notes_on_the_results": {"notes": ["HSE06 with spin–orbit coupling isn't set up here for magnets. The change that the coupling makes in r²SCAN would leave a gap of 3.11 eV, but what it does to this partly filled shell there needn't hold in HSE06.", "The remaining notes are on the crystal's structure and ground state.", "The ground state's band edges weren't searched for again with spin–orbit coupling, so its gap with that may be too wide."]}, "run_times": {"this_property": ["HSE06 single point, 2 runs (42 atoms, 8 k-points, spin-polarised): 18 to 23 min each on 32 vCPUs (Intel Xeon).", "PBEsol+U single point, 2 runs (42 atoms, 4 k-points, spin-polarised): 68 s to 4.0 min each on 4 vCPUs (Intel Xeon).", "PBEsol+U search for the lowest filling of the orbitals (42 atoms, 4 k-points, spin-polarised, light settings): 2.6 min on 16 vCPUs (Intel Xeon).", "Together these used 23 vCPU-hours."]}}